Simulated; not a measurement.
{"formula": "PbY2NpO8", "space_group": "Cmmm", "property": "magnetic ground state among collinear orders", "method": {"name": "r²SCAN", "program": "dft", "known_error": "On compounds of Ce, Yb and the actinides in our tests, it told rightly whether a magnet has a net moment or is an antiferromagnet in 29 of 41, and gave moments to 30 of 43 that have no magnetic order."}, "notes": ["The moments are spins alone, and a site's is that within a sphere whose radius is about 0.4 of its atom's shortest bond.", "A label such as O2 counts that element's sites, in the structure's order.", "The values with spin–orbit coupling rest on a further run, with no atom moved and the spins started along c. All the others leave it out. A small change in an actinide's spin doesn't show that the coupling matters little.", "A partly filled 5f shell has several states in r²SCAN, and a calculation can end in one that is up to 0.1 eV per atom above the lowest, with another gap and another ranking of the magnetic orders.", "The moments on neptunium are the spins alone, without the orbital moment, which opposes the spin and is usually as large or larger. The real moments on neptunium, and their order, may be quite different, or they may vanish.", "r²SCAN puts the filled 5f levels of neptunium too high and the empty ones too low, so the real gap may be much wider than r²SCAN's, as it was by 1.5 to 2 eV in our tests of three dioxides."], "caution": "Some of these results are doubtful; see the notes after them.", "structure": {"cell": {"a": 6.919, "b": 7.243, "c": 6.964}, "sites": [["Pb", "2a", 0, 0, 0], ["Y", "4l", 0, 0.5, 0.2489], ["Np", "2d", 0, 0, 0.5], ["O", "4g", 0.2954, 0, 0], ["O", "4h", 0.2921, 0, 0.5], ["O", "8n", 0, 0.187, 0.2679]], "relaxed_in": "r²SCAN", "starting_structure": "a calculated one from the Alexandria database"}, "values": {"magnetic_order": "antiferromagnetic", "kind_of_order_is_decided_in_this_method": true, "net_moment_μB_per_formula_unit": 0.0, "site_moments_μB": {"Np": [1.01, -1.01], "O2": [0.04, -0.04], "O3": [0.04, -0.04]}, "with_spin_orbit": {"sizes_of_spin_moments_μB": {"Np": 0.94}}, "without_it_on_the_same_k_points": {"sizes_of_spin_moments_μB": {"Np": 1.01}}, "list_of_orders": [{"order": "the ground state's order (spins opposed in half of the Np–Np pairs at 5.01 Å, all at 6.92 Å and none at 6.96 Å)", "energy_meV_per_magnetic_atom": -0.6}, {"order": "spins opposed in half of the Np–Np pairs at 5.01 Å, all at 6.92 Å and all at 6.96 Å", "energy_meV_per_magnetic_atom": -0.6}, {"order": "spins opposed in all of the Np–Np pairs at 5.01 Å, none at 6.92 Å and all at 6.96 Å", "energy_meV_per_magnetic_atom": -0.1}, {"order": "spins opposed in none of the Np–Np pairs at 5.01 Å, none at 6.92 Å and all at 6.96 Å", "energy_meV_per_magnetic_atom": 0.0}, {"order": "parallel spins", "energy_meV_per_magnetic_atom": 0}]}, "ground_state": {"method": "r²SCAN", "program": "dft", "energy_above_hull_meV_per_atom": 52}, "notes_on_the_results": {"notes": ["By their coarse meshes of k-points, the list's energies can be several meV off.", "The lowest orders that were compared lie within 1 meV per magnetic atom of each other, so in this method the crystal would order only below about 10 K, if at all, unless other pairs of spins couple more strongly.", "Spins are opposed in half of the Np–Np pairs at 5.01 Å and in all at 6.92 Å. The spins form alternating (110) layers, 5.0 Å apart.", "This is the lowest state found from seven collinear starts. The list's distances and energies, per Np, are from rougher runs with fewer k-points, on the structure relaxed from parallel spins. With the full k-points, and relaxed only where that promised a gain, this state lies 0.6 meV per Np below parallel spins. Relaxing this order promised next to no gain, so its structure is the one to which the parallel start relaxed. The list leaves out further states, from 0.0 up."]}}